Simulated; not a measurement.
{"formula": "Ba2SrO3", "space_group": "Fddd", "property": "relaxed structure and formation energy", "method": {"name": "r²SCAN", "program": "dft", "known_error": "On oxides and halides in our tests, it missed measured formation enthalpies by 0.07 eV per atom and volumes by 1% on average. Its competing phases and elements may have used any of our builds. Put on one zero, their energies agreed within 0.13 meV per atom in nine of ten, but about one magnetic run in fifty ended in another state."}, "notes": ["A learned potential took the relaxation's first steps, and DFT finished it. No distortion of lower symmetry was looked for, except any that an order of spins or orbitals brings, so the crystal may be unstable against one.", "The hull is built from a list of measured and predicted phases of these elements, in the same method. Most of those were relaxed by a learned potential and then loosely by DFT, which in a few left the potential's cell as it was.", "A label such as Ba1 counts that element's sites, in the structure's order.", "The formation energy is relative to bcc Ba, fcc Sr (ferromagnetic in r²SCAN, unlike the real metal; the moments lower that metal by about 8 meV per Sr atom) and O₂ molecules.", "Our list of phases has no other structure of this formula, so none was compared.", "The gap in r²SCAN is typically 20 to 30% too narrow, by our tests."], "structure": {"origin_choice": 2, "cell": {"a": 7.67, "b": 10.831, "c": 22.971}, "sites": [["Ba", "16g", 0.125, 0.125, 0.0405], ["Ba", "16g", 0.125, 0.125, 0.3771], ["Sr", "16g", 0.125, 0.125, 0.5422], ["O", "16e", 0.3887, 0.125, 0.125], ["O", "32h", 0.1187, 0.3687, 0.7116]], "relaxed_in": "r²SCAN", "before_relaxation": {"source": "a calculated one from the Alexandria database", "space_group": "Fddd", "origin_choice": 2, "cell": {"a": 7.774, "b": 10.913, "c": 23.295}, "sites": [["Ba", "16g", 0.125, 0.125, 0.0399], ["Ba", "16g", 0.125, 0.125, 0.3773], ["Sr", "16g", 0.125, 0.125, 0.5417], ["O", "16e", 0.3891, 0.125, 0.125], ["O", "32h", 0.1185, 0.3687, 0.7115]]}}, "values": {"formation_energy_eV_per_atom": -2.812, "energy_above_hull_meV_per_atom": 19, "cohesive_energy_eV_per_atom": 5.21, "band_gap_eV": 2.7, "gap_is_direct": true, "least_direct_gap_eV": 2.7, "density_g_per_cm3": 5.71, "volume_Å3_per_atom": 19.88, "magnetic_order": "none", "dimensions_of_bonding": 3, "is_polar": false, "nearest_neighbours_Å": {"Sr–O": 2.63, "Ba–O": 2.67}, "neighbours": {"Ba1": "6 O (2 at 2.67, 2 at 2.78 and 2 at 2.80 Å) [BaO₆ octahedron, angles 86 to 95°]", "Ba2": "6 O (2 at 2.70, 2 at 2.71 and 2 at 2.83 Å) [BaO₆ octahedron, angles 86 to 94°]", "Sr": "6 O (4 at 2.63 and 2 at 2.64 Å) [SrO₆ octahedron]", "O1": "2 Sr at 2.63 Å and 4 Ba (2 at 2.71 and 2 at 2.80 Å)", "O2": "2 Sr at 2.63 and 2.64 Å and 4 Ba at 2.67 to 2.83 Å"}, "shortest_distances_of_other_pairs_Å": {"Ba–Sr": 3.79, "Sr–Sr": 3.8, "Ba–Ba": 3.8}, "lowest_mixture_of_other_formulas": [{"formula": "BaO", "space_group": "Fm-3m", "share_of_atoms": 0.667, "formation_energy_eV_per_atom": -2.759, "structure_is_from": "the Materials Project"}, {"formula": "SrO", "space_group": "Fm-3m", "share_of_atoms": 0.333, "formation_energy_eV_per_atom": -2.976, "structure_is_from": "the Materials Project"}], "energy_above_that_mixture_meV_per_atom": 19}, "notes_on_the_results": {"notes": ["Through its 6 O, Ba1 shares edges with 8 Ba and 4 Sr, and corners with 2 Ba (Ba–O–Ba 176°) and 4 Sr. Through its 6 O, Ba2 shares edges with 7 Ba and 5 Sr, and corners with 4 Ba (Ba–O–Ba 176°) and 2 Sr. Through its 6 O, Sr shares edges with 9 Ba and 3 Sr, and corners with 6 Ba.", "The relaxed crystal is itself among the listed phases, one from Alexandria.", "No moments survive from a start with parallel spins.", "The band gap is direct, at Γ. The conduction bands are as low at the zone-boundary point k = (0, 1, 0), to within 0.01 eV. Here k is in the reciprocal axes of the conventional cell."]}, "run_times": {"relaxation_and_ground_state": ["The learned potential PET-MAD, first guess at the structure, which DFT may not use (24 atoms): 16 s on 4 vCPUs (Intel Xeon).", "r²SCAN single point (24 atoms, 25 k-points, spin-polarised): 29 s on 4 vCPUs (AMD EPYC).", "r²SCAN single point (24 atoms, 96 k-points): 13 s on 16 vCPUs (AMD EPYC).", "r²SCAN relaxation (24 atoms, 25 k-points, 4 steps): 9 s on 16 vCPUs (AMD EPYC).", "r²SCAN single point with band energies, 2 runs (24 atoms, 25 k-points): 13 s (bands at 53 k-points) and 14 s (bands at 20 k-points) on 16 vCPUs (AMD EPYC).", "r²SCAN single point with band energies (24 atoms, 25 k-points, bands at 10 k-points): 23 s on 4 vCPUs (AMD EPYC).", "Together these used 18 vCPU-minutes."]}}